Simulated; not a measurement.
{"formula": "AgBiSCl2", "space_group": "Cmcm", "property": "point defect", "of": {"defect": "S vacancy"}, "method": {"name": "r²SCAN supercell at one k-point, searched from several starting structures in PBEsol, corrected for its size, and set against HSE06's band edges", "program": "VASP 6.6.1, with our DFT code for the band edges and the permittivity, and pydefect 0.10.1 for the correction", "known_error": "Seven anion vacancies' levels were 0.6 eV from measured ones on average; formation energies were 0.5 eV off for Schottky and Frenkel pairs, nearly all in halides, and a like calculation of neutral oxygen vacancies was 0.8 eV off."}, "notes": ["Only the nearest neighbours are listed, so longer bonds may be left out.", "The remaining notes are on the crystal's structure and ground state.", "r²SCAN puts Cu's and Ag's filled d levels too high, so such a compound's gap is typically 1 to 2 eV too narrow, and can close.", "With spin–orbit coupling a gap in r²SCAN is usually too narrow, so it needn't be nearer the real one than the gap without."], "caution": "Some of these results are doubtful; see the notes after them.", "values": {"host_band_gap_eV": 1.96, "stable_charges": [2, 1], "further_charges_may_be_stable": true, "transition_levels": [{"charges": "+2/+1", "above_valence_band_eV": null, "below_conduction_band_eV": null}], "formation_energy_with_fermi_level_at_valence_band_top_eV": {"+2": -0.55, "+1": null}, "formation_energy_with_fermi_level_in_mid_gap_eV": 1.41, "growth_for_these_energies": {"favours_the_defect": "most", "chemical_potentials_from_elements_at_0_K_eV": {"S": -0.66}, "in_equilibrium_with": ["elemental Ag", "solid BiCl₃ from our own calculations", "solid BiSCl from the Materials Project"]}, "opposite_growth": {"chemical_potentials_from_elements_at_0_K_eV": {"S": 0.0}, "in_equilibrium_with": ["elemental S"], "adds_to_formation_energy_eV": 0.66}, "unpaired_electrons": {"+2": 0, "+1": 1}}, "structure": {"cell": {"a": 4.022, "b": 13.846, "c": 8.741}, "sites": [["Ag", "4a", 0, 0, 0], ["Bi", "4c", 0, 0.2911, 0.25], ["S", "4c", 0, 0.9186, 0.25], ["Cl", "8f", 0, 0.3427, 0.5614]], "relaxed_in": "r²SCAN", "starting_structure": "a measured one from the Crystallography Open Database"}, "ground_state": {"method": "r²SCAN", "program": "our DFT code", "energy_above_hull_meV_per_atom": 0, "magnetic_order": "none"}, "notes_on_the_results": {"notes": ["Charges from +2 to −2 were calculated, in a supercell of 50 atoms whose images lie 11.3 Å apart. There, at one mean-value k-point, away from Γ, VASP relaxed 13 defect structures with PBEsol, and then, with r²SCAN, the best at each charge that the defect held. A relaxation stops, often at its first step in the second functional, once it is predicted to gain under 4 meV more in the first or 8 meV in the second, and that gain is counted. One that runs out of steps may have up to 50 meV left. The size correction (after Kumagai and Oba) uses a static permittivity taken as 14 to 166 by axis. In our DFT code's perturbation theory with r²SCAN a polar vibration is too near zero in frequency to fix the permittivity, and that vibration is taken as real and very soft.", "Aligned by the mean electrostatic potential, HSE06's valence-band top lies 0.55 eV below r²SCAN's, and its conduction-band bottom 0.13 eV above r²SCAN's, whose gap is 1.28 eV with the supercell's settings. These values leave out spin–orbit coupling, which narrows the ground state's gap by 0.39 eV. Unless it is said below, a deep level stays put while those edges move, so its depth changes by that edge's shift.", "At a charge of +2, one Ag atom nearby moves 1.0 Å away from the site, and then has 1 S at 2.37 Å and 2 Cl at 2.52 Å, while one other Ag atom moves 1.0 Å away from the site. At a charge of −1, with one unpaired electron and 69% of the atoms' spin on two Bi, one Ag atom nearby moves 1.5 Å towards the site, and then has 1 Cl at 2.63 Å, 1 Ag at 2.82 Å and 2 Bi at 2.93 to 2.98 Å. At a charge of −2, one Bi atom nearby moves 1.3 Å towards the site, and then has 2 Cl at 2.77 to 2.91 Å, 2 Ag at 2.83 to 2.91 Å, 1 Bi at 3.09 Å and 1 S at 3.13 Å. At a charge of +1 the defect has the localised electron. 54% of its orbital is on one Bi. The Bi's 4 bonds to Cl, of 2.66 to 2.86 Å, change by between −0.06 and +0.67 Å, and its bond to S, of 2.67 Å, hardly changes. The Bi moves 0.68 Å relative to those neighbours.", "At a charge of 0 it or the atoms near it can rearrange, but the best such structure that was found misses being stable by 0.01 eV where it comes nearest: one Ag atom nearby moves 1.1 Å away from the site, and then has 1 S at 2.36 Å and 2 Cl at 2.52 to 2.56 Å, while one other Ag atom moves 1.1 Å away from the site.", "The following capture's numbers are only for information, and aren't settled, since the energy of one of its two charges isn't. At a charge of +1 the defect can capture a hole from the valence-band top, which frees 1.15 eV. The atoms then move, by 18.5 amu^½ Å in mass-weighted distance, and give 0.90 eV to phonons, so the emission peaks at 0.25 eV. Of that relaxation, 0.22 eV is the correction for the cell's size, mostly for the ions' polarisation beyond it. The motion and its forces are only those within the cell. By the forces that set off that motion, the phonons' mean energy is 10 meV, and so the Huang–Rhys factor is 89. That makes the band 0.22 eV wide at half its height in the cold, and 0.51 eV at 300 K. The two states' parabolas cross 0.02 eV up, which is the classical barrier to capture without light. Any error in HSE06's gap passes into these energies.", "At a charge of +1 the electron is loosely trapped. In our tests such ones came out up to 1.1 eV deeper than in HSE06, so that charge's energy and levels aren't settled. With the Fermi level at the valence-band top, Cl on S's site and a distant vacancy of Cl together cost 0.9 eV less, so there this vacancy may turn into such a pair. Whether a charge more negative than +1 is stable isn't known, since that turns on an energy that this method can't give.", "These numbers aren't settled, and are only for information. With the Fermi level at the valence-band top, the formation energy came out at 0.60 eV at a charge of +1, 1.83 eV at 0, 3.05 eV at −1 and 4.41 eV at −2. A localised carrier's energy is from an orbital of the distorted cell without it, and moves with its band edge from r²SCAN to HSE06. Counted from the valence-band top, the runs put the level (+2/+1) at 1.15 eV, the level (+1/−1) at 1.23 eV and the level (−1/−2) at 1.36 eV.", "Cl₂ is taken as no richer than at 1000 K and 1 bar, and all else is at 0 K. With the Fermi level less than 0.28 eV above the valence-band top its energy is below zero, so it would form until it had pushed the Fermi level back."]}, "run_times": {"this_property": ["Our DFT code, r²SCAN single point, 2 runs (10 atoms): 8 s (40 k-points) and 18 s (162 k-points) on 4 vCPUs (AMD EPYC).", "Our DFT code, HSE06 single point with band energies (10 atoms, 81 k-points, bands at 2 k-points): 68 s on 16 vCPUs (AMD EPYC).", "Our DFT code, r²SCAN single point with band energies (10 atoms, 96 k-points, bands at 4 k-points): 12 s on 4 vCPUs (Intel Xeon).", "Our DFT code, r²SCAN DFPT Γ-point phonons, permittivity and Born charges with their ground state (10 atoms, 120 k-points, further k-points of its own for the field's response): 61 s on 16 vCPUs (AMD EPYC).", "Our DFT code, r²SCAN DFPT Γ-point phonons with their ground state (10 atoms, 400 k-points): 73 s on 16 vCPUs (AMD EPYC).", "pydefect, finite-size charge corrections, 18 runs: 2 to 7 s each on 4 vCPUs (AMD EPYC), summing to 56 s.", "Its runs, timed or not, include those on the perfect crystal, and any on an element, but not those behind its hull of competing phases."]}}